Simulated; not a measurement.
{"series": "Al0.67Sc0.33N with 4 X on cation sites, in a cell of 48 formula units, as a film at -1% strain", "what_changes": "the element X", "about": "These values are gathered from the members' own records, and the series may have further members that aren't given here. A pair of members is compared in the methods that have both. The methods disagree on it if two put it in opposite orders, each by more than any stated margin, and it's otherwise too close to tell if one is within that margin. Signs are counted likewise. A percentage is null where the mean size is within the margin. Agreement between methods doesn't show that they're right.", "quantities": [{"quantity": "the wurtzite phase's gap, in eV", "methods_and_checks": ["DFT, from structures that the learned potential PET-MAD proposed. Each semilocal functional has its own relaxations, and any other method is a single point on those of r²SCAN+rVV10. A film is a bulk cell, strained from its own composition's stress-free wurtzite phase. The gap counts a defect's level. The nearest checks against measurements follow. The HSE06 gap, against AlScN, AlBN, AlYN and ZnMgO films: 12% off on 13 values (mark 10%); the changes are 39% off; 7 of 8 go the right way. This missed our marks."], "members": [{"member": "B", "r²SCAN+rVV10": 2.86, "r²SCAN": 2.87, "PBEsol": 2.43, "LDA": 2.42, "HSE06": 3.73}, {"member": "Y", "r²SCAN+rVV10": 3.51, "r²SCAN": 3.53, "PBEsol": 3.08, "LDA": 3.07, "HSE06": 4.37}, {"member": "La", "r²SCAN+rVV10": 3.01, "r²SCAN": 3.03, "PBEsol": 2.56, "LDA": 2.59, "HSE06": 3.84}, {"member": "Ga", "r²SCAN+rVV10": 3.88, "r²SCAN": 3.91, "PBEsol": 3.42, "LDA": 3.38, "HSE06": 4.8}], "agreement": {"margin": 0.03, "all methods": {"on_each_member's_sign": {"agree": 4, "disagree": 0}, "on_each_pair's_order": {"agree": 6, "disagree": 0}}, "r²SCAN against r²SCAN+rVV10": {"on_each_member's_sign": {"agree": 4, "disagree": 0}, "on_each_pair's_order": {"agree": 6, "disagree": 0}, "mean_difference": 0.02, "mean_absolute_difference_as_percent_of_the_mean_size": 0.6, "mean_absolute_difference_in_changes_between_members_as_percent_of_their_mean_size": 1.7}, "PBEsol against r²SCAN+rVV10": {"on_each_member's_sign": {"agree": 4, "disagree": 0}, "on_each_pair's_order": {"agree": 6, "disagree": 0}, "mean_difference": -0.442, "mean_absolute_difference_as_percent_of_the_mean_size": 13.3, "mean_absolute_difference_in_changes_between_members_as_percent_of_their_mean_size": 3.1}, "LDA against r²SCAN+rVV10": {"on_each_member's_sign": {"agree": 4, "disagree": 0}, "on_each_pair's_order": {"agree": 6, "disagree": 0}, "mean_difference": -0.45, "mean_absolute_difference_as_percent_of_the_mean_size": 13.6, "mean_absolute_difference_in_changes_between_members_as_percent_of_their_mean_size": 6.7}, "HSE06 against r²SCAN+rVV10": {"on_each_member's_sign": {"agree": 4, "disagree": 0}, "on_each_pair's_order": {"agree": 6, "disagree": 0}, "mean_difference": 0.87, "mean_absolute_difference_as_percent_of_the_mean_size": 26.2, "mean_absolute_difference_in_changes_between_members_as_percent_of_their_mean_size": 7.9}}}, {"quantity": "the barrier to uniform reversal by the layered hexagonal structure, in meV per formula unit", "methods_and_checks": ["DFT, from structures that the learned potential PET-MAD proposed. Each semilocal functional has its own relaxations, and any other method is a single point on those of r²SCAN+rVV10. A film is a bulk cell, strained from its own composition's stress-free wurtzite phase. A barrier is its top over the starting state, so it leaves out the larger climb from any lower structure on the way. Barriers have no measured values. The nearest checks against measurements follow, for r²SCAN+rVV10. The steepest slope of a uniform reversal's energy against its polarisation, in stress-free cells, against alloy films' coercive fields: 4.0 times as large on 9 values (mark 50%). This missed our marks. In clamped AlScN it's 6 times. Films switch by nuclei and moving walls. That slope's relative changes, against those of coercive fields: the changes are 39% off; 12 of 14 go the right way. This met our marks."], "members": [{"member": "B", "r²SCAN+rVV10": 247.1, "r²SCAN": 257.5, "PBEsol": 203.5, "LDA": 197.0, "HSE06": 247.8}, {"member": "Y", "r²SCAN+rVV10": 288.7, "r²SCAN": 299.2, "PBEsol": 241.5, "LDA": 237.1, "HSE06": 284.6}, {"member": "La", "r²SCAN+rVV10": 368.4, "r²SCAN": 374.8, "PBEsol": 318.9, "LDA": 318.5, "HSE06": 367.2}, {"member": "Ga", "r²SCAN+rVV10": 314.2, "r²SCAN": 324.6, "PBEsol": 272.9, "LDA": 268.0, "HSE06": 313.8}], "agreement": {"margin": 2.0, "all methods": {"on_each_member's_sign": {"agree": 4, "disagree": 0}, "on_each_pair's_order": {"agree": 6, "disagree": 0}}, "r²SCAN against r²SCAN+rVV10": {"on_each_member's_sign": {"agree": 4, "disagree": 0}, "on_each_pair's_order": {"agree": 6, "disagree": 0}, "mean_difference": 9.43, "mean_absolute_difference_as_percent_of_the_mean_size": 3.1, "mean_absolute_difference_in_changes_between_members_as_percent_of_their_mean_size": 3.2}, "PBEsol against r²SCAN+rVV10": {"on_each_member's_sign": {"agree": 4, "disagree": 0}, "on_each_pair's_order": {"agree": 6, "disagree": 0}, "mean_difference": -45.4, "mean_absolute_difference_as_percent_of_the_mean_size": 14.9, "mean_absolute_difference_in_changes_between_members_as_percent_of_their_mean_size": 7.2}, "LDA against r²SCAN+rVV10": {"on_each_member's_sign": {"agree": 4, "disagree": 0}, "on_each_pair's_order": {"agree": 6, "disagree": 0}, "mean_difference": -49.4, "mean_absolute_difference_as_percent_of_the_mean_size": 16.2, "mean_absolute_difference_in_changes_between_members_as_percent_of_their_mean_size": 4.2}, "HSE06 against r²SCAN+rVV10": {"on_each_member's_sign": {"agree": 4, "disagree": 0}, "on_each_pair's_order": {"agree": 6, "disagree": 0}, "mean_difference": -1.25, "mean_absolute_difference_as_percent_of_the_mean_size": 0.5, "mean_absolute_difference_in_changes_between_members_as_percent_of_their_mean_size": 3.9}}}, {"quantity": "the barrier on the lowest free path found, in meV per formula unit", "methods_and_checks": ["DFT, from structures that the learned potential PET-MAD proposed. Each semilocal functional has its own relaxations, and any other method is a single point on those of r²SCAN+rVV10. A film is a bulk cell, strained from its own composition's stress-free wurtzite phase. A barrier is its top over the starting state, so it leaves out the larger climb from any lower structure on the way. On a free path the rows of atoms needn't reverse in step, so its barrier depends on the cell's size. The main method is r²SCAN+rVV10. The other methods have only the saddle that is highest in the main one. Barriers have no measured values. The nearest checks against measurements follow, for r²SCAN+rVV10. The steepest slope of a uniform reversal's energy against its polarisation, in stress-free cells, against alloy films' coercive fields: 4.0 times as large on 9 values (mark 50%). This missed our marks. In clamped AlScN it's 6 times. Films switch by nuclei and moving walls. That slope's relative changes, against those of coercive fields: the changes are 39% off; 12 of 14 go the right way. This met our marks."], "members": [{"member": "B", "r²SCAN+rVV10": 52.0, "r²SCAN": 48.9, "PBEsol": 49.7, "LDA": 52.0, "HSE06": 47.5}, {"member": "Y", "r²SCAN+rVV10": 70.1, "r²SCAN": 66.7, "PBEsol": 66.9, "LDA": 70.0, "HSE06": 65.8}, {"member": "La", "r²SCAN+rVV10": 61.5, "r²SCAN": 57.4, "PBEsol": 59.5, "LDA": 62.9, "HSE06": 56.7}, {"member": "Ga", "r²SCAN+rVV10": 73.3, "r²SCAN": 69.8, "PBEsol": 70.5, "LDA": 73.7, "HSE06": 68.5}], "agreement": {"margin": 2.0, "all methods": {"on_each_member's_sign": {"agree": 4, "disagree": 0}, "on_each_pair's_order": {"agree": 6, "disagree": 0}}, "r²SCAN against r²SCAN+rVV10": {"on_each_member's_sign": {"agree": 4, "disagree": 0}, "on_each_pair's_order": {"agree": 6, "disagree": 0}, "mean_difference": -3.52, "mean_absolute_difference_as_percent_of_the_mean_size": 5.5, "mean_absolute_difference_in_changes_between_members_as_percent_of_their_mean_size": 4.3}, "PBEsol against r²SCAN+rVV10": {"on_each_member's_sign": {"agree": 4, "disagree": 0}, "on_each_pair's_order": {"agree": 6, "disagree": 0}, "mean_difference": -2.57, "mean_absolute_difference_as_percent_of_the_mean_size": 4.0, "mean_absolute_difference_in_changes_between_members_as_percent_of_their_mean_size": 5.7}, "LDA against r²SCAN+rVV10": {"on_each_member's_sign": {"agree": 4, "disagree": 0}, "on_each_pair's_order": {"agree": 6, "disagree": 0}, "mean_difference": 0.425, "mean_absolute_difference_as_percent_of_the_mean_size": 0.7, "mean_absolute_difference_in_changes_between_members_as_percent_of_their_mean_size": 6.8}, "HSE06 against r²SCAN+rVV10": {"on_each_member's_sign": {"agree": 4, "disagree": 0}, "on_each_pair's_order": {"agree": 6, "disagree": 0}, "mean_difference": -4.6, "mean_absolute_difference_as_percent_of_the_mean_size": 7.2, "mean_absolute_difference_in_changes_between_members_as_percent_of_their_mean_size": 2.5}}}, {"quantity": "the polarisation that reverses by the layered hexagonal structure, in μC/cm²", "methods_and_checks": ["DFT, from structures that the learned potential PET-MAD proposed. Each semilocal functional has its own relaxations, and any other method is a single point on those of r²SCAN+rVV10. A film is a bulk cell, strained from its own composition's stress-free wurtzite phase. The nearest checks against measurements follow, for r²SCAN+rVV10. The polarisation, against the remanent one of AlScN, AlBN, AlYN, AlGdN, GaScN and ZnMgO films: 7% off on 15 values (mark 10%); the changes are 37% off; 6 of 6 go the right way. This met our marks."], "members": [{"member": "B", "r²SCAN+rVV10": 105.1, "r²SCAN": 105.9, "PBEsol": 103.1, "LDA": 103.3}, {"member": "Y", "r²SCAN+rVV10": 108.4, "r²SCAN": 109.1, "PBEsol": 106.4, "LDA": 106.6}, {"member": "La", "r²SCAN+rVV10": 110.3, "r²SCAN": 110.5, "PBEsol": 108.9, "LDA": 109.9}, {"member": "Ga", "r²SCAN+rVV10": 117.9, "r²SCAN": 118.3, "PBEsol": 116.9, "LDA": 117.7}], "agreement": {"margin": 0.3, "all methods": {"on_each_member's_sign": {"agree": 4, "disagree": 0}, "on_each_pair's_order": {"agree": 6, "disagree": 0}}, "r²SCAN against r²SCAN+rVV10": {"on_each_member's_sign": {"agree": 4, "disagree": 0}, "on_each_pair's_order": {"agree": 6, "disagree": 0}, "mean_difference": 0.525, "mean_absolute_difference_as_percent_of_the_mean_size": 0.5, "mean_absolute_difference_in_changes_between_members_as_percent_of_their_mean_size": 5.2}, "PBEsol against r²SCAN+rVV10": {"on_each_member's_sign": {"agree": 4, "disagree": 0}, "on_each_pair's_order": {"agree": 6, "disagree": 0}, "mean_difference": -1.6, "mean_absolute_difference_as_percent_of_the_mean_size": 1.4, "mean_absolute_difference_in_changes_between_members_as_percent_of_their_mean_size": 8.9}, "LDA against r²SCAN+rVV10": {"on_each_member's_sign": {"agree": 4, "disagree": 0}, "on_each_pair's_order": {"agree": 6, "disagree": 0}, "mean_difference": -1.05, "mean_absolute_difference_as_percent_of_the_mean_size": 1.0, "mean_absolute_difference_in_changes_between_members_as_percent_of_their_mean_size": 15.4}}}]}